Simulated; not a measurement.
{"formula": "Ag2InBSe4", "space_group": "I-4", "property": "Seebeck coefficient against doping and temperature", "of": {"carriers": "holes"}, "method": {"name": "Boltzmann equation at a constant relaxation time, on HSE06's bands with spin–orbit coupling, as our own script fitted them to its levels and r²SCAN's", "program": "The DFT code and BoltzTraP2 26.3.1", "known_error": "In our tests on 16 doped crystals with gaps under 1 eV in r²SCAN, it missed 66 measured coefficients by 20 μV/K in the median, and nine in ten by under 70."}, "notes": ["BoltzTraP2 interpolated the bands from 461 k-points that symmetry leaves distinct, and misses further points near the edges by about 2 meV.", "Each mass is that of one parabolic band with as many holes and the same conductivity or Seebeck coefficient.", "The values without an axis are for grains of all orientations side by side.", "While one sign of carrier conducts, the coefficient depends on how the relaxation time changes with energy, and not on its length. The second set of values has scattering in proportion to the density of states, which in doped crystals missed measurements by more, nearly always falling short, and sometimes had the wrong sign.", "The highest power factor is sought among the dopings of 10¹⁷ to 10²¹ per cm³ that give the coefficient the carriers' own sign, and leave the Fermi level within 0.5 eV of the gap.", "Doping only moves the Fermi level in the static crystal's bands, which is crude at 10²¹ per cm³. Phonon drag and polarons are left out, and whether the crystal can be so doped or so heated isn't calculated.", "The remaining notes are on the crystal's structure and ground state.", "r²SCAN puts Cu's and Ag's filled d levels too high, so such a compound's gap is typically 0.6 to 1.1 eV too narrow, and can close."], "caution": "Some of these results are doubtful; see the notes after them.", "structure": {"cell": {"a": 5.929, "c": 10.691}, "sites": [["Ag", "2a", 0, 0, 0], ["Ag", "2c", 0, 0.5, 0.25], ["In", "2b", 0, 0, 0.5], ["B", "2d", 0, 0.5, 0.75], ["Se", "8g", 0.2073, 0.2938, 0.8573]], "relaxed_in": "r²SCAN", "starting_structure": "a calculated one, made by putting other elements into a structure from the Materials Project or the Crystallography Open Database and relaxing it with the learned potential PET-OMat"}, "values": {"net_doping_per_cm3": [1e+18, 1e+19, 1e+20, 1e+21], "seebeck_coefficient_microvolt_per_K": {"300 K": [614, 418, 236, 92], "600 K": [724, 526, 330, 148], "900 K": [768, 570, 372, 179]}, "seebeck_coefficient_with_scattering_by_density_of_states_microvolt_per_K": {"300 K": [496, 301, 131, 48], "600 K": [635, 438, 248, 105], "900 K": [684, 512, 317, 147]}, "seebeck_coefficient_by_axis_microvolt_per_K": {"a": {"300 K": [617, 420, 238, 96], "600 K": [727, 529, 333, 151], "900 K": [769, 571, 373, 179]}, "c": {"300 K": [604, 408, 225, 77], "600 K": [711, 512, 317, 139], "900 K": [761, 564, 366, 178]}}, "conductivity_over_relaxation_time_1e18_per_ohm_m_s": {"300 K": [0.034, 0.34, 3.3, 26], "600 K": [0.026, 0.26, 2.6, 23], "900 K": [0.022, 0.22, 2.2, 20]}, "conductivity_over_relaxation_time_by_axis_1e18_per_ohm_m_s": {"a": {"300 K": [0.04, 0.4, 3.8, 31], "600 K": [0.032, 0.32, 3.1, 28], "900 K": [0.027, 0.27, 2.7, 25]}, "c": {"300 K": [0.022, 0.22, 2.1, 15], "600 K": [0.016, 0.16, 1.5, 12], "900 K": [0.013, 0.13, 1.2, 11]}}, "undoped_seebeck_coefficient_microvolt_per_K": {"900 K": -611}, "undoped_seebeck_coefficient_with_scattering_by_density_of_states_microvolt_per_K": {"900 K": -790}, "undoped_seebeck_coefficient_by_axis_microvolt_per_K": {"a": {"900 K": -564}, "c": {"900 K": -711}}, "undoped_conductivity_over_relaxation_time_1e18_per_ohm_m_s": {"900 K": 0.00081}, "undoped_conductivity_over_relaxation_time_by_axis_1e18_per_ohm_m_s": {"a": {"900 K": 0.00083}, "c": {"900 K": 0.00078}}, "undoped_carriers_of_each_sign_per_cm3": {"900 K": 4300000000000000.0}, "fermi_level_below_the_valence_band_top_eV": {"300 K": [-0.11, -0.05, 0.02, 0.12], "600 K": [-0.29, -0.18, -0.05, 0.09], "900 K": [-0.5, -0.33, -0.14, 0.06]}, "conductivity_mass_in_electron_masses": {"300 K": [0.82, 0.83, 0.86, 1.1], "600 K": [1.1, 1.1, 1.1, 1.2], "900 K": [1.3, 1.3, 1.3, 1.4]}, "seebeck_mass_in_electron_masses": {"300 K": [2.5, 2.6, 2.8, 3.3], "600 K": [3.0, 3.0, 3.0, 3.0], "900 K": [2.8, 2.8, 2.8, 2.7]}, "highest_power_factor_over_relaxation_time_1e10_W_per_m_K2_s": {"300 K": 25, "600 K": 51, "900 K": 64}, "doping_at_that_power_factor_per_cm3": {"300 K": 5e+20, "600 K": 8e+20, "900 K": 1e+21}, "seebeck_coefficient_at_that_power_factor_microvolt_per_K": {"300 K": 134, "600 K": 166, "900 K": 182}, "gap_of_these_bands_eV": 1.51}, "ground_state": {"method": "r²SCAN", "program": "dft", "energy_above_hull_meV_per_atom": 32, "magnetic_order": "none"}, "notes_on_the_results": {"notes": ["The bands are r²SCAN's, corrected by a fit to HSE06's own levels at 36 k-points. Near the edges the fit misses a point that is left out of it by about 3 meV, on average.", "The bands have a gap of 1.51 eV, against a gap of 0.93 eV in r²SCAN with spin–orbit coupling.", "Within 0.3 eV of their top, the valence bands have maxima at a point near k = (0.01, 0.54, 0) (4 valleys, in one spin–orbit branch), at a point near k = (0.56, 0, 0) (4 valleys, in one spin–orbit branch, 0.02 eV lower), at Γ (one valley, 0.04 eV lower) and at Γ (one valley, 0.15 eV lower). Here k is in the reciprocal axes of the conventional cell. Valleys with a barrier of under 15 meV between them count as one. Where the coupling parts the spins, a valley that is named for a point may lie beside it.", "At 900 K and light doping, the undoped crystal's own electrons and holes shrink the second set's values, which then hang on the gap.", "The undoped values hang on the gap, and the coefficient above all on the assumption that electrons and holes have the same relaxation time. At 900 K they hold only for a perfect crystal, since a real one's defects can outnumber so few carriers. At 900 K the coefficient can be tens of μV/K off, since the sums count no state over 18 kT from the Fermi level. At 300 and 600 K the gap is too wide for the sums to give them."]}, "run_times": {"this_property": ["r²SCAN+SOC single point with band energies, 10 runs (8 atoms, 5×5×5 k-mesh): from 15 s (bands at 6 k-points) to 38 s (bands at 89 k-points) on 16 vCPUs (AMD EPYC), summing to 4.7 min.", "Gaussian-process model of a hybrid's correction to the bands, 3 runs: 2 s each on 4 vCPUs (Intel Xeon), summing to 6 s.", "HSE06+SOC single point with band energies, 2 runs (8 atoms, 3×3×3 k-mesh, light settings): 2.5 min (bands at 12 k-points) and 3.8 min (bands at 18 k-points) on 16 vCPUs (AMD EPYC).", "BoltzTraP2, band interpolation and Boltzmann transport (8 atoms, 10 bands, 461 irreducible k-points): 14 s on 4 vCPUs (Intel Xeon).", "BoltzTraP2, band interpolation and search for valleys (8 atoms, 10 bands, 461 irreducible k-points): 12 s on 4 vCPUs (Intel Xeon).", "Together these used 3.0 vCPU-hours."]}}